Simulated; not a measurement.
{"what": "The passage of one Re atom through graphene with a six-atom hole (one ring) whose 6 rim atoms each carry one F.", "series": ["Metals through graphene with a six-atom hole (one ring) whose 6 rim atoms each carry one F (the metal changes)", "Re through openings in graphene (the opening changes)"], "method": "Plane-wave PAW DFT in our DFT code, with a smooth cutoff about 570 eV, Gaussian smearing of 0.05 eV, a dipole correction and a search for lower electronic states at each minimum and top. Structures, and every value that names no other method, are from r²SCAN+rVV10 on a shifted 2×2 k-mesh, at its own lattice constant. The values of HSE06+rVV10, rev-vdW-DF2, RPBE are single points at those structures, and not their own minima or saddles. HSE06's rVV10 has our DFT code's own fitted damping. RPBE has no dispersion. Each value under energies includes the change that r²SCAN+rVV10 gave on a shifted 4×4 k-mesh. The periodic cell is neutral, with one guest, and the sheet free-standing, with no substrate, metal film or field. Energies are static, with no zero-point or thermal terms, and with collinear spin and no spin–orbit coupling.", "search": "The learned potential PET-MAD-S 1.6 proposed the structures: it dropped the atom on up to ten spots of each face (or of one, where they're alike) and put it at 16 random places in the sheet, all within 2.3 Å of the defect's middle, and relaxed 2 ways through, of which 2 had their minima relaxed in DFT. The minima and tops given here were then relaxed in r²SCAN+rVV10, with every atom free and the cell fixed, the tops by a climbing elastic band. The atom was also dropped into the widest channel in r²SCAN+rVV10 itself. The path is the lowest over all those hops, which may be joined through copies by symmetry. Hops that looked far lower than the highest weren't climbed. No path was tried on which the atom stays behind in place of one of the sheet's, so a lower route may exist.", "lab_check": "The barriers are unchecked, as we found no measured one for a metal's passage through a known opening. Against related measurements, mostly on supported sheets or bulk crystals, r²SCAN+rVV10 missed two of our marks. Taking a top under the free atom's energy plus 0.3 eV as passable, it gave 4 of 5 reported outcomes (3 of them inferred with DFT's help), but not the only one that was blocked, Au at bilayer silica. For K on graphene it gave a binding 46% (0.46 eV) stronger, and a height just over 7% lower, than those on graphite, against marks of 25% and 7%. It met our marks on 6 bond lengths in graphene's holes (1.2% off on average; 4 are EXAFS fits of N-doped carbon powders) and on adatoms' sites and magnetism (5 of 6 right, but not Co's site).", "known_errors": "The search can miss a lower path or minimum. A second one, with other random starts and twice the effort, moved 5 of 58 random cases' barriers by over 0.1 eV: one down by 0.4 eV (53%), and four up by 8 to 14%. Another learned potential led DFT to a barrier over 0.1 eV lower in 2 of 27 (by 4 to 5%), and to such a deeper minimum in 1 of 28 (by 7% of its binding). Cells about twice as large moved 10 barriers by 0.05 eV on average (1.5% of their mean, but 45% of the smallest), and their binding energies by up to 7%, though the cases that depend most on the k-mesh weren't among them. In 4 cases VASP, on the same structures, differed by up to 0.02 eV in the barrier (at most 8%) and up to 0.13 eV in the binding energy (29% of that one).", "definitions": "A minimum counts if the guest has pulled none of the sheet's atoms from its place and lies within 3.1 Å of the defect's axis, or else only where no other was found. A landing is the lowest such one that an atom dropped from that side relaxed into, which can lie within the sheet, or at which the proposed paths stopped at over 0.5 Å from the middle on that side, if the way from there has the same top. A barrier is the path's top over that landing, so it leaves out the energy to get away again afterwards. The binding energy is the free atom's and the empty sheet's, less that of the deepest minimum that counts, which needn't lie on the path. A height is over the sheet's middle plane, as that lies about the atom. The solid metal is hcp Re.", "empty_sheet": {"cell": "C66F6", "unstrained_lattice_constant_A": 2.455, "faces_are_alike": true, "widest_straight_channel_radius_to_the_nuclei_A": 1.74, "buckling_A": 0.48, "cell_moment_muB": {"r²SCAN+rVV10": 0.0, "HSE06+rVV10": 0.0, "rev-vdW-DF2": 0.0, "RPBE": 0.0}, "work_function_of_the_upper_face_eV": 4.32, "about": "This is the lowest form that was found from starts near the plain cut. One whose atoms have hopped to other sites could be lower.", "largest_move_as_the_opening_relaxed_A": 0.26}, "free_atom_moment_muB": {"r²SCAN+rVV10": 5.0, "HSE06+rVV10": 5.0, "rev-vdW-DF2": 5.0, "RPBE": 5.0}, "outcome": "A trap lies on the path, out of which the atom has to climb about 7.1 eV in r²SCAN+rVV10, more than the barrier from above.", "energies": {"barrier_from_above_eV": {"r²SCAN+rVV10": 1.17, "HSE06+rVV10": 1.46, "rev-vdW-DF2": 1.02, "RPBE": 1.08}, "binding_energy_eV": {"r²SCAN+rVV10": 0.87, "HSE06+rVV10": 0.57, "rev-vdW-DF2": 0.57, "RPBE": 0.0}, "top_over_the_free_atom_eV": {"r²SCAN+rVV10": 0.3, "HSE06+rVV10": 0.89, "rev-vdW-DF2": 0.44, "RPBE": 1.08}, "deepest_minimum_over_the_solid_metal_eV": {"r²SCAN+rVV10": 7.09}, "top_over_the_solid_metal_eV": {"r²SCAN+rVV10": 8.26}, "deepest_minimum_over_an_adatom_on_the_perfect_sheet_eV": {"r²SCAN+rVV10": -0.71, "HSE06+rVV10": -0.57, "rev-vdW-DF2": -0.52, "RPBE": -0.55}, "top_over_an_adatom_on_the_perfect_sheet_eV": {"r²SCAN+rVV10": 0.46, "HSE06+rVV10": 0.9, "rev-vdW-DF2": 0.49, "RPBE": 0.53}}, "agreement": {"barrier_from_above": "The 4 functionals span 0.44 eV (38% of r²SCAN+rVV10's value), and agree on the sign.", "binding_energy": "The 4 functionals span 0.87 eV (100% of r²SCAN+rVV10's value), and agree on the sign.", "top_over_the_free_atom": "The 4 functionals span 0.78 eV (260% of r²SCAN+rVV10's value), and agree on the sign."}, "landing_from_above": {"height_A": 2.04, "nearest_neighbours_A": {"C": [2.06]}, "guest_hirshfeld_moment_muB": 4.55, "guest_bader_charge_e": 0.6, "largest_move_of_a_sheet_atom_A": 0.41, "cell_moment_muB": {"r²SCAN+rVV10": 5.0, "HSE06+rVV10": 5.0, "rev-vdW-DF2": 5.0, "RPBE": 5.0}, "work_function_of_the_upper_face_eV": 4.14}, "top_of_the_path": {"height_A": 1.89, "nearest_neighbours_A": {"C": [2.02, 2.4], "F": [2.1]}, "guest_hirshfeld_moment_muB": 4.05, "guest_bader_charge_e": 0.85, "largest_move_of_a_sheet_atom_A": 0.51, "cell_moment_muB": {"r²SCAN+rVV10": 5.0, "HSE06+rVV10": 5.0, "rev-vdW-DF2": 5.0, "RPBE": 5.0}, "work_function_of_the_upper_face_eV": 4.17, "energy_of_bending_the_sheet_alone_eV": 2.46}, "lower_minimum_with_an_atom_of_the_sheet_out_of_its_place": {"under_the_deepest_that_counts_eV": 5.9, "height_A": -0.0, "from_the_axis_A": 1.1, "nearest_neighbours_A": {"F": [1.91, 1.91, 2.27, 2.28], "C": [2.0, 2.0]}, "sheet_bonds_opened": ["C–F from 1.33 to 2.77 Å", "C–F from 1.33 to 2.77 Å"]}, "path": {"about": "From above to below, in r²SCAN+rVV10, without the finer mesh. Energies count from the landing from above, and the images' include the smearing's entropy.", "steps": [{"minimum_eV": 0.0, "height_A": 2.04, "nearest_neighbours_A": {"C": [2.06]}}, {"hop": "climbed", "top_eV": 1.18, "images_height_A": [2.04, 1.89, 1.69, 1.34, 1.23, 1.13, 0.45, 0.13, -0.0], "images_eV": [0.0, 1.18, -0.45, -1.79, -3.33, -3.09, -3.22, -5.62, -5.9], "images_cell_moment_muB": [5.0, 5.0, 3.0, 3.0, 1.0, 1.0, 3.0, 3.0, 3.0], "its_dips_relaxed": [{"minimum_eV": -3.33, "height_A": 1.25, "nearest_neighbours_A": {"F": [1.85], "C": [1.9, 2.04, 2.22, 2.26]}}]}, {"minimum_eV": -5.9, "height_A": -0.0, "nearest_neighbours_A": {"F": [1.91, 1.91, 2.27, 2.28], "C": [2.0, 2.0]}}, {"hop": "a copy of another by symmetry", "top_eV": 1.18, "images_height_A": [0.0, -0.13, -0.45, -1.13, -1.23, -1.34, -1.69, -1.89, -2.04], "images_eV": [-5.9, -5.62, -3.22, -3.09, -3.33, -1.79, -0.45, 1.18, 0.0], "images_cell_moment_muB": [3.0, 3.0, 3.0, 1.0, 1.0, 3.0, 3.0, 5.0, 5.0], "its_dips_relaxed": [{"minimum_eV": -3.33, "height_A": -1.25, "nearest_neighbours_A": {"F": [1.85], "C": [1.9, 2.04, 2.22, 2.26]}}]}, {"minimum_eV": 0.0, "height_A": -2.04, "nearest_neighbours_A": {"C": [2.06]}}], "crosses_this_far_from_the_axis_A": 1.1, "higher_paths_tops_eV": [1.28]}, "structures": {"about": "Cartesian positions in Å, from r²SCAN+rVV10, of the guest and of 24 of the sheet's atoms about its way.", "cell": [[14.728, 0.0, 0.0], [-7.364, 12.755, 0.0], [0.0, 0.0, 14.0]], "empty": ["C -1.23 3.56 0.01", "C 0.00 2.94 0.24", "C -1.23 4.97 -0.11", "C 2.54 -1.47 0.24", "C 2.54 1.47 -0.24", "C 1.23 3.56 0.01", "C 2.47 2.84 -0.01", "C -4.92 -1.42 -0.11", "C -4.92 1.42 0.11", "C -3.69 0.72 -0.01", "C -2.47 -2.84 0.01", "C -1.23 -3.56 -0.01", "C -3.69 -0.72 0.01", "C -2.54 -1.47 0.24", "C -2.54 1.47 -0.24", "C -3.69 3.55 0.11", "C -2.47 2.84 -0.01", "C 0.00 -2.94 -0.24", "F -1.50 -0.87 0.82", "F -1.50 0.87 -0.82", "F 0.00 1.74 0.82", "F 1.50 0.87 -0.82", "F 1.50 -0.87 0.82", "F 0.00 -1.74 -0.82"], "landing_from_above": ["Re -2.16 1.24 2.19", "C -1.22 3.57 0.20", "C 0.03 2.96 0.32", "C -1.22 4.98 -0.01", "C 2.54 -1.47 0.18", "C 2.54 1.47 -0.29", "C 1.23 3.56 0.00", "C 2.47 2.84 -0.07", "C -4.92 -1.43 -0.01", "C -4.92 1.42 0.22", "C -3.70 0.70 0.28", "C -2.47 -2.85 0.00", "C -1.23 -3.56 -0.07", "C -3.70 -0.73 0.20", "C -2.55 -1.50 0.32", "C -2.44 1.41 0.16", "C -3.69 3.55 0.22", "C -2.46 2.86 0.28", "C -0.01 -2.93 -0.30", "F -1.46 -0.93 0.89", "F -1.57 0.91 -0.79", "F 0.08 1.73 0.89", "F 1.48 0.88 -0.85", "F 1.50 -0.87 0.77", "F -0.02 -1.72 -0.85"], "top_of_the_path": ["Re -2.04 1.13 1.95", "C -1.21 3.56 0.21", "C 0.03 2.95 0.28", "C -1.22 4.97 0.03", "C 2.56 -1.46 0.28", "C 2.55 1.46 -0.31", "C 1.24 3.56 -0.02", "C 2.47 2.84 -0.09", "C -4.93 -1.43 -0.15", "C -4.92 1.42 0.08", "C -3.71 0.70 0.05", "C -2.47 -2.85 -0.07", "C -1.23 -3.56 -0.04", "C -3.71 -0.72 -0.03", "C -2.57 -1.49 0.05", "C -2.44 1.40 -0.01", "C -3.69 3.54 0.22", "C -2.45 2.83 0.31", "C -0.01 -2.92 -0.18", "F -1.56 -0.81 1.32", "F -1.57 0.97 -0.99", "F 0.09 1.70 0.81", "F 1.50 0.84 -0.86", "F 1.55 -0.83 0.89", "F -0.02 -1.67 -0.63"]}, "run_times": ["relaxation with r²SCAN+rVV10 in our DFT code (2 atoms): 4 s on 8 vCPUs (AMD EPYC).", "starting structures, relaxed by the learned potential PET-MAD-S 1.6 (72 atoms): 56 s on 4 vCPUs (AMD EPYC).", "r²SCAN+rVV10 relaxations in our DFT code, with searches for lower electronic states, 19 runs (72 to 73 atoms): 156 to 470 s each on 16 vCPUs (AMD EPYC).", "a search for resting places and paths, by the learned potential PET-MAD-S 1.6 (73 atoms): 1,270 s on 8 vCPUs (Intel Xeon).", "r²SCAN+rVV10 climbing elastic band in our DFT code, with a search for lower electronic states at its top, 3 runs (73 atoms): 1,093 to 2,137 s each on 16 vCPUs (AMD EPYC).", "single points in our DFT code, with searches for lower electronic states, by r²SCAN+rVV10, rev-vdW-DF2, RPBE, 4 runs (1 to 73 atoms): 37 to 619 s each on 16 vCPUs (AMD EPYC).", "HSE06+rVV10 single point in our DFT code, started from r²SCAN+rVV10's, with searches for lower electronic states, 3 runs (1 to 73 atoms): 14 to 42 s each on one H200.", "single points in our DFT code, with searches for lower electronic states, by r²SCAN+rVV10 (72 atoms): 111 s on 16 vCPUs (AMD EPYC).", "HSE06+rVV10 single point in our DFT code, started from r²SCAN+rVV10's, with searches for lower electronic states (72 atoms): 44 s on one H100.", "r²SCAN+rVV10 relaxation of the solid metal in our DFT code (2 atoms): 15 s on 8 vCPUs (AMD EPYC)."]}